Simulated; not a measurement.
{"formula": "LaHfZrN3", "space_group": "P2_1/m", "property": "relaxed structure and formation energy", "method": {"name": "r²SCAN", "program": "dft", "known_error": "On compounds other than oxides and halides in our tests, it missed measured formation enthalpies by 0.06 eV per atom and volumes by 1.6% on average. Its competing phases and elements may have used any of our builds. Put on one zero, their energies agreed within 0.13 meV per atom in nine of ten, but about one magnetic run in fifty ended in another state."}, "notes": ["A learned potential took the relaxation's first steps, and DFT finished it. No distortion of lower symmetry was looked for, except any that an order of spins or orbitals brings, so the crystal may be unstable against one.", "The values with spin–orbit coupling rest on a further run, with no atom moved. All the others leave it out.", "The hull is built from a list of measured and predicted phases of these elements, in the same method. Most of those were relaxed by a learned potential and then loosely by DFT, which in a few left the potential's cell as it was.", "In our tests the cohesive energies of 22 transition metals missed by 0.4 eV per atom on average, and a compound carries its elements' errors in proportion.", "The states at the Fermi level are averaged over about 0.1 eV.", "A label such as N1 counts that element's sites, in the structure's order.", "Our list of phases has no other structure of this formula, so none was compared."], "values": {"formation_energy_eV_per_atom": -1.756, "energy_above_hull_meV_per_atom": 79, "cohesive_energy_eV_per_atom": 6.81, "band_gap_eV": 0.0, "states_at_fermi_level_per_eV_per_atom": 0.33, "unenhanced_sommerfeld_coefficient_mJ_per_K2_per_mol_of_atoms": 0.77, "density_g_per_cm3": 8.94, "volume_Å3_per_atom": 13.95, "magnetic_order": "none", "formation_energy_with_spin_orbit_eV_per_atom": -1.757, "band_gap_with_spin_orbit_eV": 0.0, "states_at_fermi_level_with_spin_orbit_per_eV_per_atom": 0.33, "dimensions_of_bonding": 3, "is_polar": false, "nearest_neighbours_Å": {"Hf–N": 2.18, "Zr–N": 2.23, "La–N": 2.61}, "neighbours": {"La": "7 N (1 at 2.61, 4 at 2.63 and 2 at 2.71 Å), 5 Hf (2 at 3.37, 2 at 3.40 and 1 at 3.49 Å), 4 La (2 at 3.39 and 2 at 3.83 Å) and 4 Zr (2 at 3.41, 1 at 3.63 and 1 at 3.72 Å)", "Hf": "5 N at 2.18 to 2.23 Å, 2 Zr at 3.14 Å, 4 Hf (2 at 3.17 and 2 at 3.39 Å) and 5 La (2 at 3.37, 2 at 3.40 and 1 at 3.49 Å) [distorted HfN₅ trigonal bipyramid]", "Zr": "6 N at 2.23 to 2.41 Å, 2 Hf at 3.14 Å, 6 Zr (2 at 3.39, 2 at 3.40 and 2 at 3.47 Å) and 4 La (2 at 3.41, 1 at 3.63 and 1 at 3.72 Å) [ZrN₆ trigonal prism]", "N1": "1 Hf at 2.18 Å, 3 Zr (1 at 2.26 and 2 at 2.41 Å) and 2 La at 2.63 Å", "N2": "1 Hf at 2.21 Å, 3 Zr (1 at 2.23 and 2 at 2.35 Å) and 2 La at 2.63 Å", "N3": "3 Hf (2 at 2.19 and 1 at 2.23 Å) and 3 La (1 at 2.61 and 2 at 2.71 Å)"}, "lowest_mixture_of_other_formulas": [{"formula": "LaHfN2", "space_group": "R-3m", "share_of_atoms": 0.667, "formation_energy_eV_per_atom": -1.777, "structure_is_from": "Alexandria"}, {"formula": "ZrN", "space_group": "P6_3/mmc", "share_of_atoms": 0.333, "formation_energy_eV_per_atom": -1.953, "structure_is_from": "our own calculations"}], "energy_above_that_mixture_meV_per_atom": 79}, "structure": {"cell": {"a": 5.808, "b": 3.391, "c": 8.73, "beta": 103.18}, "sites": [["La", "2e", 0.1505, 0.25, 0.194], ["Hf", "2e", 0.368, 0.25, 0.8527], ["Zr", "2e", 0.7319, 0.25, 0.4585], ["N", "2e", 0.0626, 0.25, 0.6543], ["N", "2e", 0.5355, 0.25, 0.6497], ["N", "2e", 0.7251, 0.25, 0.0147]], "relaxed_in": "r²SCAN", "before_relaxation": {"source": "a calculated one from the Alexandria database", "space_group": "P2_1/m", "cell": {"a": 5.825, "b": 3.403, "c": 8.751, "beta": 102.91}, "sites": [["La", "2e", 0.1481, 0.25, 0.1932], ["Hf", "2e", 0.3684, 0.25, 0.8532], ["Zr", "2e", 0.7338, 0.25, 0.4596], ["N", "2e", 0.0631, 0.25, 0.6557], ["N", "2e", 0.5366, 0.25, 0.6522], ["N", "2e", 0.7258, 0.25, 0.0147]]}}, "notes_on_the_results": {"notes": ["Through its 7 N, La shares faces with 2 La, edges with 2 La, 5 Hf and 4 Zr, and corners with 3 Hf and 4 Zr. Through its 5 N, Hf shares edges with 5 La, 2 Hf and 2 Zr, and corners with 3 La, 2 Hf (Hf–N–Hf 102°) and 2 Zr. Through its 6 N, Zr shares edges with 4 La, 2 Hf and 6 Zr, and corners with 4 La and 2 Hf.", "The formation energy is relative to double hcp La, hcp Hf, ω-Zr (lower in r²SCAN than its usual form) and N₂ molecules.", "The ZrN in the mixture lies 16 meV per atom below a measured form, which is in space group Fm-3m (COD 1538058).", "No lower state came from starting with parallel spins."]}, "run_times": {"relaxation_and_ground_state": ["The learned potential PET-MAD, first guess at the structure, which DFT may not use (12 atoms): 17 s on 4 vCPUs (AMD EPYC).", "r²SCAN single point, 2 runs (12 atoms): 19 s (192 k-points, light settings) and 29 s (60 k-points, spin-polarised) on 4 vCPUs (Intel Xeon).", "r²SCAN single point, 3 runs (12 atoms): from 8 s (192 k-points, spin-polarised, light settings) to 11 s (540 k-points) on 16 vCPUs (AMD EPYC), summing to 27 s.", "r²SCAN relaxation (12 atoms, 252 k-points, 6 steps): 22 s on 16 vCPUs (AMD EPYC).", "r²SCAN single point with band energies (12 atoms, 294 k-points, bands at 366 k-points): 15 s on 16 vCPUs (AMD EPYC).", "r²SCAN single point with density of states (12 atoms, 120 k-points, 960-point k-mesh for the density of states): 13 s on 16 vCPUs (Intel Xeon).", "r²SCAN+SOC single point with density of states (12 atoms, 120 k-points, 960-point k-mesh for the density of states): 50 s on 16 vCPUs (Intel Xeon).", "Together these used 38 vCPU-minutes."]}}